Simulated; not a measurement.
{"formula": "Zr5Sn3", "space_group": "P6_3/mcm", "property": "plasma frequency and Fermi velocity", "method": {"name": "r²SCAN", "program": "The DFT code and BoltzTraP2 26.3.1", "known_error": "In our tests on 28 metals, its plasma frequencies missed the measured ones by 13% in the median and were mostly too high, most of all in the magnets Fe and FeSn, at 1.7 and 2.6 times the measured."}, "notes": ["BoltzTraP2 interpolated the bands from 144 irreducible k-points. The sums over the Fermi surface are at 300 K, without spin–orbit coupling. The plasma frequency is Drude's, unscreened. All electrons are taken to have one mean free path λ, which isn't calculated. Correlations that make electrons heavier are left out."], "values": {"plasma_frequency_eV": 2.46, "rms_fermi_velocity_1e5_m_per_s": 3.41, "resistivity_times_mean_free_path_1e-16_ohm_m2": 29.5, "lowest_plasma_frequency_eV": 2.1, "highest_plasma_frequency_eV": 3.07, "resistivity_times_mean_free_path_along_best_axis_1e-16_ohm_m2": 20.1, "resistivity_times_mean_free_path_along_worst_axis_1e-16_ohm_m2": 38.5}, "structure": {"cell": {"a": 8.521, "c": 5.795}, "sites": [["Zr", "4d", "1/3", "2/3", 0], ["Zr", "6g", 0.2484, 0, 0.25], ["Sn", "6g", 0.6089, 0, 0.25]], "relaxed_in": "r²SCAN", "starting_structure": "a calculated one from the Materials Project"}, "ground_state": {"method": "r²SCAN", "program": "dft", "energy_above_hull_meV_per_atom": 0, "magnetic_order": "none"}, "notes_on_the_results": {"notes": ["The plasma frequency is 2.10 eV in the ab plane and 3.07 along c, with a root mean square of 2.46. On their own k-mesh, these sums have 0.45 states per eV and atom at the Fermi level.", "The resistivity times λ is 38.5 × 10⁻¹⁶ Ω m² in the ab plane and 20.1 along c, with a harmonic mean of 29.5."]}, "run_times": {"this_property": ["r²SCAN single point with band energies, 5 runs (16 atoms, 175 k-points): from 11 s (bands at 35 k-points) to 47 s (bands at 320 k-points) on 16 vCPUs (AMD EPYC), summing to 2.1 min.", "BoltzTraP2, band interpolation and Boltzmann transport, 3 runs (16 atoms): from 3 s (10 bands, 70 irreducible k-points) to 4 s (9 bands, 35 irreducible k-points) on 4 vCPUs (AMD EPYC), summing to 10 s.", "Together these used 34 vCPU-minutes."]}}